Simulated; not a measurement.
{"formula": "Ta4Nb2W3", "space_group": "P-3m1", "property": "orbital make-up of the electronic states", "method": {"name": "r²SCAN, with Löwdin's projections of the states", "program": "our DFT code", "known_error": "In our tests on 61 crystals, our DFT code and VASP agreed within 0.05 eV on a centre and 1 point on a share nine times in ten, but another choice of orbitals often changes a share by 10 to 60% of itself, and typically moves a centre by 0.1 eV, or by 0.3 for an early metal's d and 0.7 for a metal's p."}, "notes": ["Our DFT code projects the states on free atoms' orbitals, made orthogonal by Löwdin's method, and our own script averages over energy, so counts and shares are approximate.", "A shell's centre is the mean energy of the middle 80% of its filled states, over all its element's atoms, and its marks are the means around their 10% and 90% points. Its count includes its share of the bonds, so a formally empty shell has one too.", "Energies are from the Fermi level, and states are counted down to −17 eV. A shell may have gaps between its marks, so its centre is a mean and needn't be a level. Weight in a distant band can pull a mark far out, and the centre too.", "Densities of states are of both spins, and are converged to about 5%, except beside narrow peaks and in dips. Those at the Fermi level are averaged over about 0.1 eV, so beside a steep edge they take in its tail.", "The rest of the states lies in shells that aren't named, such as most elements' outer s, or in no orbital, as between the atoms. Most metals' empty p shells aren't projected on, so their neighbours' counts and shares take in part of that weight.", "These states are calculated without spin–orbit coupling, which would split Ta 5d and W 5d."], "structure": {"cell": {"a": 4.61, "c": 8.391}, "sites": [["Ta", "2c", 0, 0, 0.3316], ["Ta", "2d", "1/3", "2/3", 0.112], ["Nb", "2d", "1/3", "2/3", 0.7743], ["W", "1a", 0, 0, 0], ["W", "2d", "1/3", "2/3", 0.4499]], "relaxed_in": "r²SCAN", "starting_structure": "a calculated one from the Alexandria database"}, "values": {"filled_shells": {"Ta 5d": {"electrons_per_atom": 4.0, "centre_eV": -1.92, "lower_mark_eV": -4.0, "upper_mark_eV": -0.4}, "Nb 4d": {"electrons_per_atom": 4.4, "centre_eV": -1.87, "lower_mark_eV": -4.1, "upper_mark_eV": -0.3}, "W 5d": {"electrons_per_atom": 5.0, "centre_eV": -2.06, "lower_mark_eV": -3.9, "upper_mark_eV": -0.5}}, "states_at_the_fermi_level_per_eV_per_atom": 0.93, "mean_states_per_eV_per_atom_in_ranges_from_the_fermi_level": {"−1.5 to 0 eV": 1.29, "−0.3 to 0 eV": 1.06, "0 to 0.3 eV": 0.79, "0 to 1.5 eV": 0.45}, "shares_at_the_fermi_level_percent": {"Ta 5d": 35, "Nb 4d": 27, "W 5d": 24, "the rest": 15}, "states_at_the_fermi_level_per_eV_per_atom_of_its_element": {"Ta 5d": 0.74, "Nb 4d": 1.12, "W 5d": 0.66}}, "ground_state": {"method": "r²SCAN", "program": "our DFT code", "energy_above_hull_meV_per_atom": 16, "magnetic_order": "none"}, "notes_on_the_results": {"notes": ["Within 1.5 eV of the Fermi level the density of states, per eV and atom and averaged over about 0.1 eV, is highest (1.59) at −0.55 eV. It stays above half of that from −2.23 to +0.13 eV, which reaches beyond those 1.5 eV. Within 1.5 eV of the Fermi level it is lowest (0.31) at +1.15 eV."]}, "run_times": {"this_property": ["Our DFT code, r²SCAN single point with density of states (9 atoms, 405 k-points, 2,312-point k-mesh for the density of states): 16 s on 16 vCPUs (AMD EPYC)."]}}